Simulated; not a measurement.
{"subject": "A step of wet etching: the Si–N bond of Si(NHSiH₃)(OH)₂–NHSiH₃, attacked in water by F⁻ with NH₄⁺, with 3 further water molecules", "context": "The cluster is a free molecule that stands for one site of silicon nitride, with no lattice to hold it. The etchant is met in ammonium fluoride. Clusters and etchants are crossed systematically, so this needn't be a workable etch, and one step's rate isn't a film's etch rate.", "cluster_smiles": "O[Si:1](O)(N[SiH3])[NH:2][SiH3]", "etchant_smiles": "[F-:3].[NH4+]", "numbered_atoms": "1 is the centre, 2 leaves it, and 3 or an atom like it attacks. Protons on N, O, S and halogens are free to move, so the names are of the starting forms.", "total_charge": 0, "method": {"search": "A learned potential (OrbMol-v2), with a correction for the solvent that we fitted to DFT, searched at random for the complexes, intermediates and saddles, with protons passing directly or by way of the other molecules. It kept only paths on which the named etchant breaks the named bond, though a water may bind the centre too, and which leave the cluster's other bonds whole. So an attack by another of the molecules, on another bond or on a capping group may be faster. Most of that search ran on a quicker network that we taught to copy the potential, which then refined the lowest. All structures are closed shells, so no path by way of radicals, or of the solid's own electrons and holes, was searched.", "structures_and_vibrations": "B3LYP-D4 in PySCF, in a C-PCM continuum of water with SMD's radii (but at least 2 Å for metals), then converged the lowest candidates, followed each saddle downhill to both its ends by relaxations in short steps, and gave the vibrations, by differences of its forces. Its basis is def2-SVP on H to F, and def2-TZVP on heavier atoms without the main groups' f functions, with diffuse functions on N, chalcogens and halogens. Every structure, vibration and energy here is from DFT or beyond. ", "energies": "Final energies are single points by PySCF, in the def2-TZVPD basis with density fitting, in SMD's continuum of water at 25 °C, with SMD18's radii for Br and I and at least 2 Å for each metal. Elements past Kr have def2's scalar-relativistic core potentials, and there is no other relativity, no spin–orbit coupling and no counterpoise correction. The second continuum is C-PCM, with 1.2 times the van der Waals radii (1.32 Å for H, and at least 2.4 Å for metals) and no surface tensions. The values in a vacuum are on the same structures. There most ions with two or more negative charges don't bind their last electrons, which only the basis holds in. CCSD(T) is a composite estimate of its basis limit in a vacuum, with ωB97M-V's solvation energy added: Hartree–Fock in quadruple zeta, MP2's correlation extrapolated from triple and quadruple zeta (both by PySCF), and Psi4's DLPNO-CCSD(T) less its local MP2 in triple zeta, with its normal cut-offs, but for a tight one on pairs and looser ones on triples. The bases are jun-cc-pV(n+d)Z for H, B to F and Al to Cl, cc-pwCVnZ for the d block, and aug-cc-pwCVnZ less its highest diffuse shell for the heavier p block, with core potentials from Cu on. The d block's outer cores and the heavier p block's d shells are correlated, and other cores are frozen. On 14 small reactions of ours, the local approximation was 0.014 eV (0.6% of their mean size) from canonical CCSD(T) on average, and at most 0.04 eV (3%), and bound every complex a little too weakly.", "charges_and_bond_orders": "Charges, Wiberg's bond orders (both in intrinsic atomic orbitals) and frontier levels are ωB97M-V's in SMD. Atoms are numbered by their lines in that point's own structure, and angles are in degrees.", "free_energies": "A free energy adds to each method's energy the zero-point and thermal terms of a rigid rotor and harmonic oscillator, with Grimme's free-rotor entropy for soft modes, at 1 mol/L. Each state is the lowest arrangement that was found for it, with no symmetry number or entropy of conformers, so values are for one bond. Changes of conformer and of hydrogen bonds, the moves of protons away from an intermediate's centre or within the reactants' and products' complexes, and a metal's uptake of water are all taken to be fast.", "barriers_and_rates": "The barrier is the largest rise in free energy along the path, from the separate reactants, their complex, or any intermediate that is reached before that rise's top. B3LYP-D4, with estimated thermal terms, judges which minima off the path are so reached. But where such a minimum seemed deep enough to raise the barrier, and its way in lay within about 30 kJ/mol of that top, ωB97M-V at 25 °C settles it for all methods. Every method's barrier is along the path that is lowest by ωB97M-V, which needn't be its own lowest. Rates are Eyring's, with no tunnelling or recrossing. The continuum is that of pure water at 25 °C at every temperature, which is a rough stand-in for a hot or concentrated bath, and its own entropy is counted in the energy. Bringing molecules together costs a gas's entropy here, so a barrier from the separate reactants probably grows too fast with temperature, by roughly 15 kJ/mol in 100 K, and these rates give no reliable activation energy."}, "known_errors": "These calculations missed their check against measurements, in every method. On 31 measured rates of molecules in water, ωB97M-V's barriers are 13 kJ/mol (17%) off on average, which is over a hundredfold in rate. It orders 49 of 53 clearly different pairs of molecules' rates rightly, but its differences are about as far off as the measured ones are large. Against 19 etch rates of Si, Ge and their compounds, each taken as one site's barrier, it's 27 kJ/mol (30%) off, and orders only 16 of 21 clear pairs rightly, so it doesn't predict selectivities. Its 22 activation energies are 30 kJ/mol (51%) too low on average. No molecule tested an oxidation, fluoride's attack on Si, or any bond of Si or Ge but Si–O, and nothing tested HfO₂, ZrO₂, a low-k film or any III–V compound but AlN. For Si–N bonds, ωB97M-V's barriers are 38 kJ/mol (40%) too low on average against six etch rates of silicon nitride, and they wrongly make it faster than silica in dilute HF. In our own tests, three new searches in place of the one, with an earlier and less thorough way of following them up, moved 102 barriers by 4 kJ/mol (6%) on average, 13 of them by over 10, and by at most 26. Converging and vibrating the structures again in a triple-zeta basis on every atom moved 21 smaller cases' barriers by 1.2 kJ/mol (1.4%) on average, and by at most 4. The forces leave out the grid's response. Adding it, on a finer grid, moved 34 structures' free energies by 0.3 kJ/mol on average (0.4% of a typical barrier), and by at most 3.", "separate_reactants": {"about": "The zero of every level is the cluster alone at 1 mol/L, and the etchant together with its waters at 1 mol/L, each in the continuum. That leaves out the coming together of F⁻ and NH₄⁺ from a dilute bath, whose free energy is −6 kJ/mol by ωB97M-V at 1 mol/L, from three waters round each. The etchant's waters are arranged as in a further search, for forms with fewer hydrogen bonds, whose softer vibrations lower the free energy. ", "cluster": {"centre": "Si2", "centre's_charge": 1.86, "centre's_neighbours": [{"atoms": "Si2–N6", "group": "NH(Si), which leaves", "length_ang": 1.708, "bond_order": 0.78, "charge": -1.21, "hydrogen_bonds_accepted": 0}, {"atoms": "Si2–O1", "group": "OH", "length_ang": 1.65, "bond_order": 0.75, "charge": -0.91, "hydrogen_bonds_accepted": 0, "angle_from_the_leaving_atom": 104}, {"atoms": "Si2–O3", "group": "OH", "length_ang": 1.652, "bond_order": 0.73, "charge": -0.91, "hydrogen_bonds_accepted": 0, "angle_from_the_leaving_atom": 115}, {"atoms": "Si2–N4", "group": "NH(Si)", "length_ang": 1.708, "bond_order": 0.77, "charge": -1.21, "hydrogen_bonds_accepted": 0, "angle_from_the_leaving_atom": 110}], "highest_filled_eV": -9.76, "lowest_empty_eV": 0.717}, "etchant_with_its_waters": {"molecules": "F⁻ + NH₄⁺ + 3 H₂O", "highest_filled_eV": -11.274, "imaginary_modes_counted_as_real_per_cm": ["50i", "33i", "23i", "15i"]}}, "mechanism": "associative: the centre takes a new group, and the bond breaks afterwards", "lowest_path_found": [{"point": "the reactants' complex", "molecules": "Si₃H₁₀N₂O₂ + F⁻ + NH₄⁺ + 3 H₂O", "free_energy_at_25_C_kJ_per_mol": {"ωB97M-V": 32.0, "PBE0-D3(BJ)": 23.0, "r²SCAN-D4": 21.9, "LC-ωPBE-D3(BJ)": 35.3, "ωB97M-V in C-PCM": 23.4}, "energy_without_thermal_terms_by_ωB97M-V_kJ_per_mol": -56.9, "centre": "Si2", "centre's_charge": 1.83, "centre's_neighbours": [{"atoms": "Si2–N6", "group": "NH(Si), which leaves", "length_ang": 1.731, "bond_order": 0.74, "charge": -1.19, "hydrogen_bonds_accepted": 1}, {"atoms": "Si2–O1", "group": "OH", "length_ang": 1.644, "bond_order": 0.76, "charge": -0.92, "hydrogen_bonds_accepted": 1, "angle_from_the_leaving_atom": 103}, {"atoms": "Si2–O3", "group": "OH", "length_ang": 1.637, "bond_order": 0.77, "charge": -0.93, "hydrogen_bonds_accepted": 0, "angle_from_the_leaving_atom": 114}, {"atoms": "Si2–N4", "group": "NH(Si)", "length_ang": 1.714, "bond_order": 0.77, "charge": -1.2, "hydrogen_bonds_accepted": 0, "angle_from_the_leaving_atom": 111}]}, {"point": "saddle 1", "what": "Between the two ends of its descents, Si2–F8 forms.", "unstable_mode_per_cm": "110i", "that_mode_mostly_changes": ["Si2–F8"], "free_energy_at_25_C_kJ_per_mol": {"ωB97M-V": 52.2, "PBE0-D3(BJ)": 57.1, "r²SCAN-D4": 50.8, "LC-ωPBE-D3(BJ)": 60.2, "ωB97M-V in C-PCM": 53.2}, "energy_without_thermal_terms_by_ωB97M-V_kJ_per_mol": -39.8, "centre": "Si2", "centre's_charge": 1.82, "centre's_neighbours": [{"atoms": "Si2–N6", "group": "NH(Si), which leaves", "length_ang": 1.718, "bond_order": 0.76, "charge": -1.19, "hydrogen_bonds_accepted": 0}, {"atoms": "Si2–O1", "group": "OH", "length_ang": 1.664, "bond_order": 0.72, "charge": -0.92, "hydrogen_bonds_accepted": 0, "angle_from_the_leaving_atom": 117}, {"atoms": "Si2–O3", "group": "OH", "length_ang": 1.684, "bond_order": 0.67, "charge": -0.92, "hydrogen_bonds_accepted": 0, "angle_from_the_leaving_atom": 97}, {"atoms": "Si2–N4", "group": "NH(Si)", "length_ang": 1.744, "bond_order": 0.72, "charge": -1.18, "hydrogen_bonds_accepted": 1, "angle_from_the_leaving_atom": 120}, {"atoms": "Si2–F8", "group": "F", "length_ang": 2.278, "bond_order": 0.17, "charge": -0.66, "hydrogen_bonds_accepted": 2, "angle_from_the_leaving_atom": 83}]}, {"point": "intermediate 1", "what": "an adduct", "molecules": "Si₃H₁₀N₂O₂F⁻ + NH₄⁺ + 3 H₂O", "free_energy_at_25_C_kJ_per_mol": {"ωB97M-V": 38.0, "PBE0-D3(BJ)": 40.6, "r²SCAN-D4": 34.1, "LC-ωPBE-D3(BJ)": 46.4, "ωB97M-V in C-PCM": 33.6}, "energy_without_thermal_terms_by_ωB97M-V_kJ_per_mol": -59.7, "centre": "Si2", "centre's_charge": 1.8, "centre's_neighbours": [{"atoms": "Si2–N6", "group": "NH(Si), which leaves", "length_ang": 1.737, "bond_order": 0.75, "charge": -1.18, "hydrogen_bonds_accepted": 0}, {"atoms": "Si2–O1", "group": "OH", "length_ang": 1.7, "bond_order": 0.66, "charge": -0.88, "hydrogen_bonds_accepted": 1, "angle_from_the_leaving_atom": 118}, {"atoms": "Si2–O3", "group": "OH", "length_ang": 1.75, "bond_order": 0.57, "charge": -0.9, "hydrogen_bonds_accepted": 1, "angle_from_the_leaving_atom": 96}, {"atoms": "Si2–N4", "group": "NH(Si)", "length_ang": 1.761, "bond_order": 0.7, "charge": -1.17, "hydrogen_bonds_accepted": 1, "angle_from_the_leaving_atom": 123}, {"atoms": "Si2–F8", "group": "F", "length_ang": 1.83, "bond_order": 0.38, "charge": -0.61, "hydrogen_bonds_accepted": 1, "angle_from_the_leaving_atom": 87}]}, {"point": "saddle 2", "what": "Between the two ends of its descents, H23 moves from N9 to N6.", "unstable_mode_per_cm": "1072i", "that_mode_mostly_changes": ["N6–H23", "N9–H23"], "free_energy_at_25_C_kJ_per_mol": {"ωB97M-V": 53.5, "PBE0-D3(BJ)": 48.8, "r²SCAN-D4": 41.8, "LC-ωPBE-D3(BJ)": 55.8, "ωB97M-V in C-PCM": 50.5}, "energy_without_thermal_terms_by_ωB97M-V_kJ_per_mol": -26.2, "centre": "Si2", "centre's_charge": 1.82, "centre's_neighbours": [{"atoms": "Si2–N6", "group": "NH(Si), which leaves", "length_ang": 1.882, "bond_order": 0.52, "charge": -1.07, "hydrogen_bonds_accepted": 1}, {"atoms": "Si2–O1", "group": "OH", "length_ang": 1.692, "bond_order": 0.67, "charge": -0.89, "hydrogen_bonds_accepted": 1, "angle_from_the_leaving_atom": 89}, {"atoms": "Si2–O3", "group": "OH", "length_ang": 1.696, "bond_order": 0.66, "charge": -0.88, "hydrogen_bonds_accepted": 1, "angle_from_the_leaving_atom": 91}, {"atoms": "Si2–N4", "group": "NH(Si)", "length_ang": 1.737, "bond_order": 0.74, "charge": -1.18, "hydrogen_bonds_accepted": 0, "angle_from_the_leaving_atom": 93}, {"atoms": "Si2–F8", "group": "F", "length_ang": 1.758, "bond_order": 0.46, "charge": -0.64, "hydrogen_bonds_accepted": 0, "angle_from_the_leaving_atom": 179}], "other_changing_bonds": [{"atoms": "N6–H23", "length_ang": 1.335, "bond_order": 0.4}, {"atoms": "N9–H23", "length_ang": 1.273, "bond_order": 0.46}]}, {"point": "intermediate 2", "what": "an adduct", "molecules": "Si₃H₁₁N₂O₂F + NH₃ + 3 H₂O", "free_energy_at_25_C_kJ_per_mol": {"ωB97M-V": 30.0, "PBE0-D3(BJ)": 33.4, "r²SCAN-D4": 27.9, "LC-ωPBE-D3(BJ)": 38.1, "ωB97M-V in C-PCM": 22.0}, "energy_without_thermal_terms_by_ωB97M-V_kJ_per_mol": -55.7, "centre": "Si2", "centre's_charge": 1.84, "centre's_neighbours": [{"atoms": "Si2–N6", "group": "NH₂(Si), which leaves", "length_ang": 2.005, "bond_order": 0.41, "charge": -0.94, "hydrogen_bonds_accepted": 0}, {"atoms": "Si2–O1", "group": "OH", "length_ang": 1.683, "bond_order": 0.68, "charge": -0.88, "hydrogen_bonds_accepted": 1, "angle_from_the_leaving_atom": 86}, {"atoms": "Si2–O3", "group": "OH", "length_ang": 1.663, "bond_order": 0.7, "charge": -0.9, "hydrogen_bonds_accepted": 1, "angle_from_the_leaving_atom": 86}, {"atoms": "Si2–N4", "group": "NH(Si)", "length_ang": 1.729, "bond_order": 0.76, "charge": -1.19, "hydrogen_bonds_accepted": 0, "angle_from_the_leaving_atom": 91}, {"atoms": "Si2–F8", "group": "F", "length_ang": 1.719, "bond_order": 0.49, "charge": -0.63, "hydrogen_bonds_accepted": 0, "angle_from_the_leaving_atom": 178}]}, {"point": "saddle 3", "what": "Between the two ends of its descents, Si2–N6 breaks.", "unstable_mode_per_cm": "155i", "that_mode_mostly_changes": ["Si2–N6"], "free_energy_at_25_C_kJ_per_mol": {"ωB97M-V": 34.9, "PBE0-D3(BJ)": 38.7, "r²SCAN-D4": 31.2, "LC-ωPBE-D3(BJ)": 47.2, "ωB97M-V in C-PCM": 24.0}, "energy_without_thermal_terms_by_ωB97M-V_kJ_per_mol": -43.6, "centre": "Si2", "centre's_charge": 1.88, "centre's_neighbours": [{"atoms": "Si2–N6", "group": "NH₂(Si), which leaves", "length_ang": 2.463, "bond_order": 0.2, "charge": -0.98, "hydrogen_bonds_accepted": 0}, {"atoms": "Si2–O1", "group": "OH", "length_ang": 1.634, "bond_order": 0.78, "charge": -0.93, "hydrogen_bonds_accepted": 0, "angle_from_the_leaving_atom": 86}, {"atoms": "Si2–O3", "group": "OH", "length_ang": 1.644, "bond_order": 0.72, "charge": -0.91, "hydrogen_bonds_accepted": 1, "angle_from_the_leaving_atom": 80}, {"atoms": "Si2–N4", "group": "NH(Si)", "length_ang": 1.719, "bond_order": 0.77, "charge": -1.19, "hydrogen_bonds_accepted": 0, "angle_from_the_leaving_atom": 83}, {"atoms": "Si2–F8", "group": "F", "length_ang": 1.669, "bond_order": 0.53, "charge": -0.62, "hydrogen_bonds_accepted": 0, "angle_from_the_leaving_atom": 178}]}, {"point": "the products' complex", "molecules": "Si₂H₅NO₂F⁻ + SiH₅N + NH₄⁺ + 3 H₂O", "free_energy_at_25_C_kJ_per_mol": {"ωB97M-V": 6.6, "PBE0-D3(BJ)": -1.5, "r²SCAN-D4": -5.0, "LC-ωPBE-D3(BJ)": 11.6, "ωB97M-V in C-PCM": 0.0}, "energy_without_thermal_terms_by_ωB97M-V_kJ_per_mol": -70.8, "centre": "Si2", "centre's_charge": 1.89, "centre's_neighbours": [{"atoms": "Si2–N6", "group": "NH₂(Si), which leaves", "length_ang": 3.698, "bond_order": 0, "charge": -1.0, "hydrogen_bonds_accepted": 1}, {"atoms": "Si2–O1", "group": "O", "length_ang": 1.588, "bond_order": 0.93, "charge": -1.04, "hydrogen_bonds_accepted": 3}, {"atoms": "Si2–O3", "group": "OH", "length_ang": 1.64, "bond_order": 0.74, "charge": -0.95, "hydrogen_bonds_accepted": 0}, {"atoms": "Si2–N4", "group": "NH(Si)", "length_ang": 1.719, "bond_order": 0.74, "charge": -1.22, "hydrogen_bonds_accepted": 0}, {"atoms": "Si2–F8", "group": "F", "length_ang": 1.638, "bond_order": 0.58, "charge": -0.61, "hydrogen_bonds_accepted": 0}], "imaginary_modes_counted_as_real_per_cm": ["84i"]}], "barrier": {"at_25_C_kJ_per_mol": {"ωB97M-V": 53.5, "PBE0-D3(BJ)": 57.1, "r²SCAN-D4": 50.8, "LC-ωPBE-D3(BJ)": 60.2, "ωB97M-V in C-PCM": 53.2}, "range_over_the_methods_kJ_per_mol": 9.4, "that_range_as_percent_of_ωB97M-V's_barrier": 18, "by_ωB97M-V_it_runs": "from the separate reactants to saddle 2", "its_parts_by_ωB97M-V_kJ_per_mol": {"energy_in_a_vacuum": -114.5, "the_continuum": 88.4, "zero_point_energy": 10.7, "thermal_enthalpy": -8.3, "minus_T_times_entropy": 77.3}, "the_same_rise_by_the_structures'_B3LYP-D4_kJ_per_mol": 68.2}, "rates": [{"celsius": 25, "barrier_by_ωB97M-V_kJ_per_mol": 53.5, "log10_of_the_rate_per_second_with_1_mol_per_L_of_etchant_with_its_parts_together": {"ωB97M-V": 3.4, "PBE0-D3(BJ)": 2.8, "r²SCAN-D4": 3.9, "LC-ωPBE-D3(BJ)": 2.2, "ωB97M-V in C-PCM": 3.5}}, {"celsius": 80, "barrier_by_ωB97M-V_kJ_per_mol": 67.0, "log10_of_the_rate_per_second_with_1_mol_per_L_of_etchant_with_its_parts_together": {"ωB97M-V": 3.0, "PBE0-D3(BJ)": 2.4, "r²SCAN-D4": 3.4, "LC-ωPBE-D3(BJ)": 2.0, "ωB97M-V in C-PCM": 3.0}}], "net_reaction": {"about": "That bond's reaction with the neutral reagent, between separate molecules in the continuum with no explicit water, each at 1 mol/L but for water, which is pure. Against eight measured equilibria, ωB97M-V's net reactions are 28 kJ/mol (109%) too favourable for the four in which HF replaces a borate's OH, and 6 (47%) off on average for the rest. Against the NBS tables (Wagman et al., J. Phys. Chem. Ref. Data 11, Suppl. 2, 1982), ωB97M-V in SMD hydrates a lone HF 14 kJ/mol (43%) too weakly, and a water 4 kJ/mol (16%) too strongly, which by itself makes the side with HF too high.", "smiles": "F + O[Si](O)(N[SiH3])N[SiH3] >> N[SiH3] + O[Si](O)(F)N[SiH3]", "free_energy_at_25_C_kJ_per_mol": {"ωB97M-V": -71.8, "PBE0-D3(BJ)": -67.1, "r²SCAN-D4": -76.9, "LC-ωPBE-D3(BJ)": -65.3, "CCSD(T)": -71.8, "ωB97M-V in C-PCM": -73.4}, "energy_without_thermal_terms_by_ωB97M-V_kJ_per_mol": -66.3}, "other_saddles_or_held_points": {"about": "These are the structures' own B3LYP-D4 energies, with no thermal terms, above the reactants' complex. None is on the paths above.", "list": [{"between": ["intermediate 1", "an adduct"], "is_a_saddle": true, "energy_kJ_per_mol": 63.0, "changing_bonds_ang": ["N–H 1.31", "N–H 1.31"]}]}, "starts_in_the_search": 10063, "series": ["Si(OH)–NHSiH₃, with OH or NHSiH₃ on the centre, in which what changes is the number of NHSiH₃ groups on the centre", "Si(NHSiH₃)(OH)₂–NHSiH₃ with each etchant"], "structures_ang": {"the separate cluster": ["O 1.106 1.674 -1.715", "Si 0.167 0.816 -0.665", "O -0.962 1.800 0.033", "N 0.983 0.200 0.704", "Si 0.586 0.372 2.384", "N -0.464 -0.460 -1.607", "Si -0.858 -2.058 -1.063", "H 1.444 2.533 -1.421", "H -1.684 2.144 -0.513", "H 1.817 -0.357 0.514", "H -0.804 -0.066 2.664", "H 0.715 1.774 2.861", "H 1.528 -0.479 3.150", "H -0.614 -0.278 -2.601", "H -1.700 -2.701 -2.101", "H 0.344 -2.906 -0.843", "H -1.604 -2.008 0.219"], "the reactants' complex": ["O -1.601 0.232 -0.328", "Si -0.103 0.472 -0.962", "O 0.860 -0.835 -0.747", "N -0.046 0.679 -2.663", "Si 0.684 -0.345 -3.853", "N 0.457 1.891 -0.145", "Si 1.739 2.926 -0.701", "F -1.378 -2.476 2.334", "N -1.592 0.156 2.588", "O 1.272 0.709 2.512", "O -2.478 -2.266 -0.001", "O 1.046 -1.949 1.700", "H -1.952 -0.704 -0.310", "H 0.940 -1.259 0.147", "H -0.503 1.514 -3.031", "H 2.158 -0.442 -3.690", "H 0.393 0.241 -5.185", "H 0.145 -1.729 -3.810", "H -0.250 2.354 0.430", "H 2.252 3.721 0.442", "H 2.819 2.068 -1.243", "H 1.314 3.873 -1.767", "H -0.632 0.495 2.792", "H -1.827 0.444 1.623", "H -1.584 -0.902 2.607", "H -2.263 0.540 3.258", "H 1.347 -0.248 2.297", "H 1.150 1.136 1.639", "H -2.070 -2.906 -0.604", "H -2.053 -2.431 0.890", "H 1.631 -2.713 1.807", "H 0.125 -2.245 1.974"], "saddle 1": ["O 0.826 2.474 -1.315", "Si 0.314 1.696 0.064", "O 0.810 2.789 1.245", "N -1.415 1.687 0.295", "Si -2.636 1.392 -0.909", "N 1.253 0.367 0.616", "Si 2.111 0.227 2.104", "F -0.335 0.197 -1.524", "N -1.013 -2.069 -0.226", "O 1.667 -3.035 -0.520", "O 1.669 -1.172 -2.551", "O -1.837 -0.577 2.091", "H 0.580 1.989 -2.117", "H 0.390 3.660 1.245", "H -1.711 2.378 0.987", "H -3.010 -0.036 -1.045", "H -3.852 2.097 -0.410", "H -2.334 1.949 -2.250", "H 1.315 -0.442 0.006", "H 3.256 1.168 2.231", "H 1.236 0.442 3.287", "H 2.650 -1.156 2.172", "H -0.853 -1.222 -0.824", "H -1.752 -2.655 -0.621", "H -1.290 -1.736 0.719", "H -0.118 -2.598 -0.190", "H 1.765 -2.418 -1.287", "H 1.823 -3.919 -0.882", "H 2.447 -0.595 -2.553", "H 0.925 -0.601 -2.226", "H -1.664 0.233 1.552", "H -1.220 -0.514 2.836"], "intermediate 1": ["O 1.244 1.109 -0.041", "Si 0.086 0.268 -0.960", "O 1.318 -0.736 -1.693", "N -0.698 -1.139 -0.249", "Si -2.397 -1.249 0.086", "N -0.466 0.999 -2.435", "Si -1.626 2.257 -2.633", "F -1.195 1.260 -0.110", "N 0.388 -0.827 2.502", "O -1.062 1.645 2.583", "O 3.034 -0.331 1.495", "O 2.613 -2.547 -0.159", "H 0.880 1.831 0.491", "H 2.027 -0.232 -2.116", "H -0.289 -2.024 -0.550", "H -2.731 -2.697 0.162", "H -2.750 -0.641 1.394", "H -3.263 -0.638 -0.953", "H -0.026 0.664 -3.290", "H -3.012 1.885 -2.244", "H -1.285 3.507 -1.901", "H -1.656 2.593 -4.084", "H 0.003 -1.121 1.575", "H -0.068 0.077 2.747", "H 0.198 -1.534 3.218", "H 1.412 -0.688 2.383", "H -0.550 2.453 2.738", "H -1.170 1.596 1.607", "H 2.509 0.265 0.911", "H 3.057 -1.171 0.984", "H 2.139 -1.921 -0.773", "H 3.339 -2.915 -0.684"], "saddle 2": ["O -1.810 0.601 -0.371", "Si -0.991 -0.629 0.452", "O -0.524 -0.281 2.045", "N -0.714 -2.183 -0.272", "Si -1.727 -3.576 -0.147", "N 0.633 0.065 -0.198", "Si 2.176 -0.697 0.160", "F -2.522 -1.240 1.065", "N 0.282 0.295 -2.771", "O -0.865 3.160 -0.968", "O 1.154 1.706 2.818", "O 1.463 3.282 0.605", "H -2.769 0.580 -0.242", "H -1.194 -0.512 2.705", "H 0.081 -2.295 -0.897", "H -1.915 -4.043 1.250", "H -3.076 -3.406 -0.749", "H -1.046 -4.667 -0.898", "H 0.689 1.054 0.066", "H 2.256 -1.247 1.533", "H 2.380 -1.805 -0.806", "H 3.252 0.307 -0.023", "H 0.477 0.163 -1.520", "H -0.492 -0.299 -3.082", "H 1.111 0.050 -3.319", "H 0.037 1.267 -2.978", "H -0.040 3.213 -0.438", "H -1.218 2.264 -0.772", "H 0.750 2.180 3.561", "H 0.509 0.991 2.583", "H 2.277 2.971 0.182", "H 1.375 2.733 1.425"], "intermediate 2": ["O -0.044 -1.708 -1.123", "Si 0.738 -0.489 -0.266", "O -0.027 0.107 1.085", "N 2.174 0.242 -0.893", "Si 3.796 -0.163 -0.454", "N -0.399 0.795 -1.305", "Si -0.551 2.452 -0.616", "F 1.677 -1.623 0.621", "N 0.962 -0.385 3.535", "O -3.385 0.143 -1.164", "O -2.225 -1.779 -2.859", "O -2.689 -0.282 1.434", "H 0.272 -2.597 -0.903", "H 0.371 -0.117 1.996", "H 2.100 0.990 -1.579", "H 4.686 0.780 -1.184", "H 4.065 -0.008 1.000", "H 4.193 -1.543 -0.836", "H -1.356 0.408 -1.364", "H 0.742 2.854 -0.030", "H -0.894 3.361 -1.735", "H -1.638 2.448 0.378", "H -2.805 -1.211 1.682", "H 1.962 -0.174 3.580", "H 0.510 0.172 4.264", "H 0.859 -1.366 3.809", "H -3.890 0.966 -1.234", "H -3.233 -0.003 -0.196", "H -1.410 -1.809 -2.313", "H -2.772 -1.122 -2.383", "H -1.710 -0.162 1.330", "H -0.078 0.826 -2.280"], "saddle 3": ["O 0.022 -1.809 -1.089", "Si 0.848 -0.769 -0.137", "O -0.008 -0.120 1.107", "N 2.240 0.041 -0.737", "Si 3.889 -0.290 -0.327", "N -0.359 1.012 -1.338", "Si -0.406 2.493 -0.385", "F 1.707 -1.925 0.706", "N 1.137 -0.101 3.506", "O -3.535 0.122 -1.230", "O -2.008 -1.423 -2.868", "O -2.675 -0.471 1.279", "H -0.680 -1.555 -1.734", "H 0.434 -0.131 2.036", "H 2.114 0.817 -1.382", "H 4.720 0.728 -1.019", "H 4.145 -0.191 1.133", "H 4.343 -1.636 -0.764", "H -1.305 0.656 -1.492", "H 0.894 2.703 0.289", "H -0.661 3.672 -1.256", "H -1.504 2.390 0.598", "H -2.808 -1.407 1.494", "H 2.136 0.106 3.427", "H 0.739 0.602 4.133", "H 1.061 -1.001 3.987", "H -4.502 0.077 -1.262", "H -3.286 -0.113 -0.298", "H -2.380 -2.305 -3.014", "H -2.683 -0.940 -2.327", "H -1.689 -0.356 1.230", "H 0.056 1.125 -2.267"], "the products' complex": ["O 1.480 0.441 0.219", "Si 1.530 -1.136 0.404", "O 1.034 -2.044 -0.868", "N 0.674 -1.692 1.787", "Si -0.272 -3.131 1.951", "N -1.125 -0.920 -2.160", "Si -2.493 -0.696 -1.102", "F 3.092 -1.600 0.566", "N -0.403 1.880 1.458", "O 0.640 1.576 -2.016", "O 3.510 2.083 0.760", "O -1.365 3.077 -0.946", "H 1.377 2.047 -2.432", "H 0.223 -1.710 -1.355", "H 0.719 -1.103 2.618", "H 0.507 -4.351 1.612", "H -1.472 -3.130 1.073", "H -0.721 -3.224 3.362", "H -0.609 -0.065 -2.400", "H -1.992 -0.286 0.229", "H -3.199 -1.995 -1.003", "H -3.458 0.337 -1.569", "H 0.370 1.279 1.021", "H -0.894 2.379 0.685", "H -0.004 2.559 2.113", "H -1.068 1.284 1.958", "H 1.019 1.139 -1.195", "H -1.322 -1.432 -3.023", "H 4.321 1.658 0.447", "H 2.783 1.432 0.550", "H -2.211 2.777 -1.309", "H -0.672 2.563 -1.436"]}, "run_times": ["search by a learned potential (OrbMol-v2) plus a model of solvation (32 atoms): 996 s on 32 vCPUs (AMD EPYC).", "convergence of saddles, with the descents to their ends, by B3LYP-D4 in C-PCM water, in PySCF, 4 runs (32 atoms): 469 to 1,062 s each on 16 vCPUs (AMD EPYC).", "relaxation of the lowest candidates by B3LYP-D4 in C-PCM water, in PySCF, 5 runs (32 atoms): 130 to 597 s each on 16 vCPUs (AMD EPYC, Intel Xeon).", "vibrations by B3LYP-D4 in C-PCM water, in PySCF, 7 runs (32 atoms): 721 to 1,406 s each on 32 vCPUs (AMD EPYC).", "def2-TZVPD single points in PySCF, in four functionals in SMD water, and in ωB97M-V also in C-PCM and a vacuum, 8 runs (32 atoms): 572 to 1,133 s each on 8 vCPUs (AMD EPYC, Intel Xeon).", "search by a learned potential (OrbMol-v2) plus a model of solvation, 3 runs (12 to 17 atoms): 90 to 397 s each on 16 vCPUs (AMD EPYC, Intel Xeon).", "relaxation of the lowest candidates by B3LYP-D4 in C-PCM water, in PySCF (17 atoms): 159 s on 8 vCPUs (Intel Xeon).", "vibrations by B3LYP-D4 in C-PCM water, in PySCF (17 atoms): 153 s on 16 vCPUs (AMD EPYC).", "relaxation of the lowest candidates by B3LYP-D4 in C-PCM water, in PySCF, 4 runs (2 to 15 atoms): 12 to 185 s each on 4 vCPUs (AMD EPYC).", "vibrations by B3LYP-D4 in C-PCM water, in PySCF, 4 runs (2 to 15 atoms): 7 to 370 s each on 4 vCPUs (AMD EPYC).", "search by a learned potential (OrbMol-v2) plus a model of solvation, 2 runs (2 to 7 atoms): 11 to 22 s each on 4 vCPUs (AMD EPYC).", "def2-TZVPD single points in PySCF, in four functionals in SMD water, and in ωB97M-V also in C-PCM and a vacuum, 5 runs (2 to 17 atoms): 11 to 229 s each on 4 vCPUs (AMD EPYC)."]}